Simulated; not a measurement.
{"formula": "PuB2", "space_group": "P6/mmm", "property": "plasma frequency and Fermi velocity", "method": {"name": "r²SCAN", "program": "The DFT code and BoltzTraP2 26.3.1", "known_error": "In our tests on 28 metals, its plasma frequencies missed the measured ones by 13% in the median and were mostly too high, most of all in the magnets Fe and FeSn, at 1.7 and 2.6 times the measured."}, "notes": ["BoltzTraP2 interpolated the bands from 470 irreducible k-points. The sums over the Fermi surface are at 300 K, without spin–orbit coupling, averaged over magnetic domains. The plasma frequency is Drude's, unscreened. All electrons are taken to have one mean free path λ, which isn't calculated. Correlations that make electrons heavier are left out.", "In reality an actinide's 5f bands are much changed by spin–orbit coupling and by correlation, which are left out, so these figures are only a rough guide wherever those bands reach the Fermi level.", "These are the figures of the magnetic order that is given, and can change much with that order.", "The remaining notes are on the crystal's structure and ground state.", "A partly filled 5f shell has several states in r²SCAN, and a calculation can end in one that is up to 0.1 eV per atom above the lowest, with another gap and another ranking of the magnetic orders. In our tests, r²SCAN's volumes for metals with moments on plutonium ran from 6% too small to 10% too large.", "The ground state's moments on plutonium are the spins alone, without the orbital moments that spin–orbit coupling brings. The real moments on plutonium, and their order, may be quite different, and in many such metals they vanish.", "DFT can miss strong correlation in the 5f bands of plutonium, so the real states at the Fermi level may be quite different.", "r²SCAN can give a metal moments that are too large, or that the real one lacks, and can choose the wrong order."], "caution": "The crystal's structure or ground state is in some doubt; see the notes after the results.", "values": {"plasma_frequency_eV": 3.82, "rms_fermi_velocity_1e5_m_per_s": 2.9, "resistivity_times_mean_free_path_1e-16_ohm_m2": 10.9, "lowest_plasma_frequency_eV": 3.35, "highest_plasma_frequency_eV": 4.03, "resistivity_times_mean_free_path_along_best_axis_1e-16_ohm_m2": 9.86, "resistivity_times_mean_free_path_along_worst_axis_1e-16_ohm_m2": 13.9}, "structure": {"cell": {"a": 3.184, "c": 4.03}, "sites": [["Pu", "1a", 0, 0, 0], ["B", "2d", "1/3", "2/3", 0.5]], "relaxed_in": "r²SCAN", "starting_structure": "a measured one from the Crystallography Open Database"}, "ground_state": {"method": "r²SCAN", "program": "dft", "energy_above_hull_meV_per_atom": 26, "magnetic_order": "antiferromagnetic"}, "notes_on_the_results": {"notes": ["The plasma frequency is 4.03 eV in the ab plane and 3.35 along c, with a root mean square of 3.82. On their own k-mesh, these sums have 0.78 states per eV and atom at the Fermi level.", "The resistivity times λ is 9.86 × 10⁻¹⁶ Ω m² in the ab plane and 13.9 along c, with a harmonic mean of 10.9.", "The remaining notes are on the crystal's structure and ground state.", "In its magnetic order, a distortion strains the crystal by up to 0.8%, which is averaged out in the structure that is given."]}, "run_times": {"this_property": ["r²SCAN single point with band energies, 3 runs (6 atoms, 1,188 k-points, spin-polarised): from 23 s (bands at 180 k-points) to 30 s (bands at 470 k-points) on 16 vCPUs (AMD EPYC), summing to 81 s.", "BoltzTraP2, band interpolation and Boltzmann transport, 2 runs (6 atoms, 10 bands): 6 s (180 irreducible k-points) and 6 s (470 irreducible k-points) on 4 vCPUs (Intel Xeon).", "Together these used 22 vCPU-minutes."]}}